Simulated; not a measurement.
{"formula": "Zn3Se2S", "space_group": "Cc", "property": "surface energy and band edges", "of": {"face": "(1 3 -3)", "terminations": ["Zn3Se2S, with Zn3Se2S at 1.97 Å beneath it as cut", "Zn3Se2S, with Zn3Se2S at 1.97 Å beneath it as cut"]}, "method": {"name": "r²SCAN on a slab, with HSE06 for the band edges that are marked so", "program": "dft", "known_error": "In our tests on ten faces, ionisation energies were on average 0.4 eV off in HSE06 and 0.8 in r²SCAN, and up to 1.1 and 1.7 too low (MgO), and seven faces' affinities 0.3 and 0.4 eV off on average, and up to 0.9 and 1.2; the surface energy is untested."}, "notes": ["The cut breaks 6.1 Zn–Se (2.44 to 2.45 Å) and 3.0 Zn–S (2.34 to 2.35 Å) bonds per nm², for the two new faces together.", "The slab's two sides end in the same planes, but their atoms may lie differently, so its energy and stress are their means, and any pair of numbers has one for each.", "The slab is bare and stoichiometric. A learned potential (PET-OMat) chose its cut and starting positions, from which r²SCAN relaxed it, with its middle held. A reconstruction may have been missed.", "The remaining notes are on the crystal's structure and ground state.", "The gap in r²SCAN is typically 20 to 30% too narrow, by our tests."], "structure": {"cell": {"a": 6.825, "b": 11.823, "c": 6.822, "beta": 109.44}, "sites": [["Zn", "4a", 0, 0.0775, 0], ["Zn", "4a", 0.0034, 0.2432, 0.513], ["Zn", "4a", 0.0186, 0.4165, 0.0135], ["Se", "4a", 0.3817, 0.084, 0.1335], ["Se", "4a", 0.3826, 0.2521, 0.6334], ["S", "4a", 0.3823, 0.4187, 0.1342]], "relaxed_in": "r²SCAN", "starting_structure": "a calculated one from the Alexandria database", "slab": {"atoms": 108, "thickness_A": 17.7, "surface_cell": {"a": 11.82, "b": 11.82, "gamma": 109.5}}}, "values": {"mean_surface_energy_J_per_m2": 0.46, "ionisation_energy_eV": [6.04, 6.04], "electron_affinity_eV": [3.95, 3.95], "ionisation_energy_hse06_eV": [6.41, 6.41], "electron_affinity_hse06_eV": [3.74, 3.74], "mean_tensile_surface_stress_averaged_over_directions_N_per_m": 0.3, "outer_atoms_move_out_from_slab_middle_A": [{"Zn": -0.46, "Se": 0.19, "S": 0.06}, {"Zn": -0.46, "Se": 0.2, "S": 0.05}]}, "ground_state": {"method": "r²SCAN", "program": "dft", "energy_above_hull_meV_per_atom": 5, "magnetic_order": "none"}, "run_times": {"this_property": ["The learned potential PET-OMat, first guess at the structure, which DFT may not use (12 atoms): 8 s on 4 vCPUs (AMD EPYC).", "The learned potential PET-OMat, screening and relaxations of candidate slabs, 3 runs (at most 128 atoms): from 30 s (1 face) to 3.7 min (15 faces) on 16 vCPUs (Intel Xeon), summing to 5.1 min.", "r²SCAN single point, 8 runs (cell with vacuum): from 17 s (36 atoms, 9 k-points) to 70 s (108 atoms, 4 k-points) on 16 vCPUs (AMD EPYC), summing to 6.2 min.", "r²SCAN single point, 3 runs (cell with vacuum): from 19 s (24 atoms, 4 k-points) to 53 s (36 atoms, 9 k-points) on 4 vCPUs (AMD EPYC), summing to 92 s.", "r²SCAN single point, 7 runs: from 13 s (12 atoms, 52 k-points) to 2.4 min (72 atoms, 4 k-points, cell with vacuum) on 4 vCPUs, summing to 6.2 min.", "r²SCAN relaxation in a fixed cell, 2 runs (24 atoms, 9 k-points, cell with vacuum, 3 steps): 37 to 40 s each on 4 vCPUs.", "r²SCAN relaxation in a fixed cell, 2 runs (72 atoms, 4 k-points, cell with vacuum): 47 s (4 steps) and 48 s (3 steps) on 16 vCPUs (AMD EPYC).", "r²SCAN relaxation in a fixed cell, 4 runs (cell with vacuum): from 24 s (36 atoms, 9 k-points, 4 steps) to 1.8 min (108 atoms, 4 k-points, 4 steps) on 16 vCPUs (AMD EPYC), summing to 4.4 min.", "r²SCAN single point with band energies, 4 runs (cell with vacuum): from 38 s (36 atoms, 9 k-points, bands at 20 k-points) to 4.3 min (108 atoms, 4 k-points, bands at 14 k-points) on 16 vCPUs (AMD EPYC), summing to 9.8 min.", "r²SCAN single point with band energies, 2 runs (12 atoms, bands at 1 k-point): 11 s (3×3×3 k-mesh) and 12 s (36 k-points) on 4 vCPUs (Intel Xeon).", "HSE06 single point with band energies (12 atoms, 36 k-points, bands at 1 k-point): 17 s on 16 vCPUs (AMD EPYC).", "HSE06 single point, 4 runs (4 k-points, cell with vacuum): from 21 s (24 atoms) to 4.8 min (72 atoms) on 16 vCPUs (AMD EPYC), summing to 10 min.", "Together these used 11 vCPU-hours.", "These runs were for 4 cuts of its faces together."]}}